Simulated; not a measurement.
{"formula": "NiTiF6", "space_group": "Fm-3m", "property": "Bader charges", "method": {"name": "r²SCAN+U (U = 2.4 eV on Ni and 1.4 eV on Ti), with Bader's analysis of the density", "program": "our DFT code", "known_error": "In our tests on over 100 crystals, our DFT code's and VASP's mean charges of an element differed by 0.01 e in the median, and by about 0.3 e at most, in perchlorates, where our DFT code's match a calculation with all the electrons."}, "notes": ["A Bader charge is not an oxidation state: in a salt it's usually smaller, and in an alloy it also counts how the atoms share the space.", "Our own script averages the atoms' charges, and gives any maximum of the density on a bond between two like atoms of a non-metal or metalloid to those atoms.", "The remaining notes are on the crystal's structure and ground state.", "In our tests on five chlorides and bromides, the gap in r²SCAN with a U was up to 1.5 eV too narrow. We have tested no fluoride, whose gap may be several eV too narrow.", "r²SCAN+U can choose the wrong magnetic order, or give one to a crystal that really has none."], "caution": "The crystal's structure or ground state is in some doubt; see the notes after the results.", "structure": {"cell": {"a": 7.72}, "sites": [["Ni", "4a", 0, 0, 0], ["Ti", "4b", 0.5, 0.5, 0.5], ["F", "24e", 0.2578, 0, 0]], "relaxed_in": "r²SCAN+U (U = 2.4 eV on Ni and 1.4 eV on Ti)", "starting_structure": "a calculated one from the Alexandria database"}, "values": {"mean_charges_e": {"Ni": 1.58, "Ti": 2.61, "F": -0.7}, "mean_basin_volumes_Å3": {"Ni": 8.7, "Ti": 6.4, "F": 15.0}}, "ground_state": {"method": "r²SCAN+U", "program": "our DFT code", "energy_above_hull_meV_per_atom": 11, "magnetic_order": "antiferromagnetic"}, "notes_on_the_results": {"notes": ["The basins leave out 8% of the cell, where the density is under 0.001 electrons per bohr³.", "The remaining notes are on the crystal's structure and ground state.", "The crystal lies 11 meV per atom above another structure of this formula, one from our own calculations in space group R-3."]}, "run_times": {"this_property": ["Our DFT code, r²SCAN+U single point with Bader charges (16 atoms, 256 k-points, spin-polarised): 16 s on 16 vCPUs (AMD EPYC)."]}}